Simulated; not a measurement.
{"formula": "RbCo2SbBr8", "space_group": "R-3", "property": "band gap", "method": {"name": "HSE06, without phonons or spin–orbit coupling, but for the values that name the coupling", "program": "dft", "known_error": "In our tests on 44 magnetic insulators of 3d metals, HSE06 missed the measured gap, mostly an edge of absorption, by 0.7 eV on average, and was usually too wide."}, "notes": ["HSE06's band edges were sought on its k-mesh, at points where the ground state's bands lie at or near their edges, and where its own levels pointed to a narrower gap. So a place that symmetry doesn't fix is usually taken from those bands, and is only rough.", "Excitations within a partly filled d shell can absorb light far below this gap.", "That is with the moments along c, and is only an estimate, since a magnet's band edges may be other states in the two methods.", "Coordinates of k are in the reciprocal axes of the conventional cell.", "The remaining notes are on the crystal's structure and ground state.", "r²SCAN+U+rVV10 can choose the wrong magnetic order, or give one to a crystal that really has none."], "structure": {"cell": {"a": 6.714, "c": 28.743}, "sites": [["Rb", "3a", 0, 0, 0], ["Co", "6c", 0, 0, 0.2498], ["Sb", "3b", 0, 0, 0.5], ["Br", "6c", 0, 0, 0.3312], ["Br", "18f", -0.002, 0.3132, 0.8899]], "relaxed_in": "r²SCAN+U+rVV10 (U = 2.3 eV on Co)", "starting_structure": "a calculated one from the Alexandria database"}, "values": {"band_gap_eV": 3.26, "gap_type": "indirect", "valence_top_at": "zone-boundary point k = (0, 0.5, 1)", "conduction_bottom_at": "near k = (0.34, 0.32, 0.02)", "least_direct_gap_eV": 3.3, "least_direct_gap_at": "zone-boundary point k = (0, 0.5, 1)", "band_gap_with_spin_orbit_eV": 3.16, "sizes_of_the_largest_moments_within_atomic_spheres_μB": {"Co": 2.58}}, "ground_state": {"method": "r²SCAN+U+rVV10", "program": "dft", "energy_above_hull_meV_per_atom": 70, "band_gap_eV": 2.46, "band_gap_with_spin_orbit_eV": 2.37, "magnetic_order": "antiferromagnetic"}, "notes_on_the_results": {"notes": ["The gap with spin–orbit coupling is HSE06's, less the 0.10 eV that the coupling takes from the gap in r²SCAN+U+rVV10 on this structure."]}, "run_times": {"this_property": ["HSE06 single point with band energies (12 atoms, 25 k-points, bands at 6 k-points, spin-polarised): 81 s on 16 vCPUs (Intel Xeon)."]}}